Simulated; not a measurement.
{"formula": "CuAu4Ga2", "space_group": "R-3m", "property": "electric field gradients and quadrupole couplings", "method": {"name": "r²SCAN", "program": "dft", "known_error": "These runs use's own PAW data, which differ from the ground state's."}, "notes": ["The gradients are for atoms at rest. Vzz is the tensor's principal value of largest size. A coupling is the size of eQVzz/h, for the isotope's tabulated quadrupole moment Q (Stone, IAEA, INDC(NDS)-0833, 2021). A site's number counts its element's sites in the structure's order.", "Spin–orbit coupling is left out, which can move the gradients at and beside Au. In our tests it moved some heavy elements' by next to nothing, and Bi's in Bi₂Se₃ by over half."], "caution": "Some of these results are doubtful; see the notes after them.", "structure": {"cell": {"a": 4.378, "c": 21.305}, "sites": [["Cu", "3a", 0, 0, 0], ["Au", "6c", 0, 0, 0.1265], ["Au", "6c", 0, 0, 0.3782], ["Ga", "6c", 0, 0, 0.2484]], "relaxed_in": "r²SCAN", "starting_structure": "a calculated one from the Alexandria database"}, "values": {"sites": {"Cu": {"Vzz_1e21_V_per_m2": null}, "Au1": {"Vzz_1e21_V_per_m2": -8.5, "asymmetry": 0.0, "Vzz_axis": "along c (along its bonds to Cu and Ga)", "isotope": "197Au", "quadrupole_coupling_size_MHz": 112, "highest_NQR_line_MHz": 56.2}, "Au2": {"Vzz_1e21_V_per_m2": 9.26, "asymmetry": 0.0, "Vzz_axis": "along c (towards a neighbouring Ga)", "isotope": "197Au", "quadrupole_coupling_size_MHz": 123, "highest_NQR_line_MHz": 61.3}, "Ga": {"Vzz_1e21_V_per_m2": 0.04, "asymmetry": 0.0, "isotope": "69Ga", "quadrupole_coupling_size_MHz": 0.174, "highest_NQR_line_MHz": 0.087}}}, "ground_state": {"method": "r²SCAN", "program": "dft", "energy_above_hull_meV_per_atom": 44, "magnetic_order": "none"}, "notes_on_the_results": {"notes": ["In 10²¹ V/m², Vzz comes out as +0.21 (asymmetry 0.00) at Cu. That isn't given as a value, since it changes much with the k-points.", "By Löwdin's projections in the DFT code, Au1's d orbitals hold 9.66 electrons, and dxy + dx²−y² − (dxz + dyz)/2 − dz² is +0.03, with z along the axis of Vzz; Au2's d orbitals hold 9.67 electrons, and dxy + dx²−y² − (dxz + dyz)/2 − dz² is −0.04, with z along the axis of Vzz. These counts move charge from anions to cations, so they compare only between sites with like neighbours, and to about 0.03 electron. A positive imbalance makes Vzz more positive, but uneven p orbitals, which aren't counted, often outweigh it.", "The gradient at Au1 and Au2 is less sure than the known error says. Those of linear gold(I) were 11 to 38% too small, and those of square-planar gold(III) up to 1.9 mm/s off, most of all where the measured one is near zero.", "At Ga, a coarser mesh of k-points may change the gradient by up to a quarter, or by 0.04 × 10²¹ V/m² where it is small."]}, "run_times": {"this_property": ["r²SCAN single point with electric field gradients (7 atoms, 4,000 k-points): 1.9 min on 4 vCPUs (Intel Xeon).", "r²SCAN single point with electric field gradients on a coarser k-mesh as a check (7 atoms, 1,728 k-points): 18 s on 4 vCPUs (Intel Xeon).", "r²SCAN single point (7 atoms, 864 k-points): 23 s on 4 vCPUs (AMD EPYC).", "Together these used 10 vCPU-minutes."]}}